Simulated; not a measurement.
{"formula": "CsZnBP2O8", "space_group": "P-1", "property": "band gap under pressure", "method": {"name": "r²SCAN, from cells of slightly less and more volume with the shape and atoms relaxed, at 0 K", "program": "dft", "known_error": "In our tests of r²SCAN on nine mostly stiff crystals without moments, the gap's dE/d ln V was on average 1.0 eV from the measured one and its dE/dP 7 meV per GPa, though a soft crystal's error per GPa can be many times that."}, "notes": ["The remaining notes are on the crystal's structure and ground state.", "The gap in r²SCAN is typically 20 to 30% too narrow, by our tests."], "values": {"gap_slope_with_pressure_meV_per_GPa": 100, "gap_slope_with_log_volume_eV": -3.47, "least_direct_gap_slope_with_log_volume_eV": -3.79, "hydrostatic_bulk_modulus_GPa": 34.6}, "structure": {"cell": {"a": 7.53, "b": 7.903, "c": 8.032, "alpha": 117.93, "beta": 102.84, "gamma": 104.64}, "sites": [["Cs", "2i", 0.2377, 0.3494, 0.0939], ["Zn", "2i", 0.2965, 0.7077, 0.7572], ["B", "2i", 0.2028, 0.9342, 0.4336], ["P", "2i", 0.0567, 0.2279, 0.4346], ["P", "2i", 0.4601, 0.901, 0.2277], ["O", "2i", 0.0475, 0.7602, 0.4147], ["O", "2i", 0.0851, 0.8029, 0.7555], ["O", "2i", 0.1019, 0.0297, 0.3499], ["O", "2i", 0.2476, 0.426, 0.5492], ["O", "2i", 0.2979, 0.8302, 0.3011], ["O", "2i", 0.3428, 0.0917, 0.6469], ["O", "2i", 0.399, 0.7203, 0.0086], ["O", "2i", 0.4867, 0.1108, 0.2576]], "relaxed_in": "r²SCAN", "starting_structure": "a measured one from the Crystallography Open Database"}, "ground_state": {"method": "r²SCAN", "program": "dft", "energy_above_hull_meV_per_atom": 0, "band_gap_eV": 5.78, "magnetic_order": "none"}, "notes_on_the_results": {"notes": ["With 2% less and more volume (steps of 0.02 in ln V), and the shape and atoms relaxed, the pressure changes by +0.74 and −0.65 GPa, which is a bulk modulus of 34.6 GPa. Each 1% of volume changes a by 0.31%, b by 0.38% and c by 0.25%, and the angles too.", "The r²SCAN gap changes by +68 meV when squeezed and by −71 meV when stretched, so dE/d ln V is −3.47 eV and dE/dP is 100.2 meV per GPa.", "The least direct gap changes by +76 meV when squeezed and by −76 meV when stretched, so its dE/d ln V is −3.79 eV and its dE/dP is 109.6 meV per GPa."]}, "run_times": {"this_property": ["r²SCAN relaxation in a fixed cell, 11 runs (26 atoms, 5×5×5 k-mesh): from 28 s (3 steps) to 2.0 min (6 steps) on 16 vCPUs (AMD EPYC), summing to 10 min.", "r²SCAN single point with band energies, 3 runs (26 atoms, 3×3×3 k-mesh, bands at 38 k-points): 8 to 15 s each on 16 vCPUs (AMD EPYC), summing to 33 s.", "Together these used 2.9 vCPU-hours."]}}